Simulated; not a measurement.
{"reaction": "LuMe3 → LuMe2 + Me", "what": "Loss of Me from trimethyllutetium as a radical, in the gas", "ligands": {"Me": "methyl"}, "about": "Each species is calculated as one uncharged molecule in vacuum, in its lowest form found, whatever its form in a real solid, liquid or vapour. Molecules are chosen to fill series, and some have never been made.", "series": ["Loss of Me from MMe3 as a radical, in the gas", "Loss of X from LuX3 as a radical, in the gas"], "method": {"program": "The DFT code, in Gaussian basis sets, with all electrons and scalar relativity (X2C).", "structures": "Shapes, conformers and spins were searched with the learned potential OrbMol-v2. The lowest few of each spin were then relaxed in PBE0-D3(BJ), which also gave the harmonic vibrations. That used x2c-TZVPPall on C and H, and the energies' basis on other atoms.", "energies": "Single points on those structures, each with a search for lower electronic states, in x2c-TZVPPall (quadruple zeta from K on) with added diffuse functions, and with no counterpoise correction. Open shells are unrestricted, and so is a singlet where that lowers it. Each species has the spin that is lowest in ωB97M-V, which is the main method. ωB97M(2) is a double hybrid. Its second-order term can fail badly for a partly filled d shell, above all in the first row.", "CCSD(T)": "On restricted Hartree–Fock orbitals, in x2c-TZVPPall, plus MP2's change on going to x2c-QZVPPall with added diffuse functions. Hf to Hg instead have cc-pwCVTZ-PP and cc-pwCVQZ-PP, with core potentials. The valence is correlated, with any shells just under it, and the rest is frozen. It isn't extrapolated to a complete basis.", "thermal_terms": "An ideal gas at 1 bar, of rigid rotors with PBE0-D3(BJ)'s unscaled harmonic vibrations. The entropy of modes under about 100 cm⁻¹ is damped by Grimme's formula. Only one conformer counts, so entropies and free energies of floppy molecules are rough. All the methods share these terms, and the spin–orbit shift.", "charges_and_bond_orders": "Intrinsic charges and spin populations come from the DFT code's own form of intrinsic atomic orbitals, and bond orders are Wiberg–Mayer indices in similar orbitals.", "spin_orbit_coupling": "Its shift is that of self-consistent two-component PBE0, in a triple-zeta basis with spin–orbit core potentials on heavy atoms. A light degenerate radical has its first-order lowering instead, and a free F, Cl or Br atom has its hydride's shift plus that lowering (an atom's from the DFT code's built-in PBE atom)."}, "check_against_measurements": "This reaction counts as unchecked, as the check had too few cases like it. On 30 measured transition metals' bond enthalpies (nearly all to F, Cl or methyl, and none of them to Zr or Hf), ωB97M-V is off by a mean of 18 kJ/mol (4.8%), and passes the marks that were set beforehand.", "check_of_the_search": "Of 139 random reactions that were searched again, with 2.5 times the effort and other random starts, 0 of 263 species and 2 of 32 saddles came out over 4 kJ/mol lower. The largest fall in a barrier was 41 kJ/mol (13%). The reaction enthalpies moved by a mean of 0.1 kJ/mol (0.04%). That leaves out 1 whose repeat hadn't ended.", "products_less_reactants": {"enthalpy_at_298_K_kJ_per_mol": {"ωB97M-V": 282.0, "PBE0-D3(BJ)": 264.6, "r²SCAN-D4": 257.7, "ωB97M(2)": 270.5, "CCSD(T)": 275.5}, "agreement": "The 5 values agree on its sign. They span 24 kJ/mol, or 9% of ωB97M-V's.", "its_parts_kJ_per_mol": {"ωB97M-V electronic energy": 290.1, "spin–orbit shift": 0.2, "PBE0-D3(BJ) zero-point energy": -10.6, "heating to 298 K": 2.2}, "PBE0-D3(BJ)_entropy_at_298_K_J_per_mol_K": 141, "ωB97M-V_Gibbs_energy_at_1_bar_kJ_per_mol": {"298 K": 240, "500 K": 210, "700 K": 180}, "D3(BJ)_dispersion's_part_of_PBE0's_value_kJ_per_mol": 5.8}, "the_broken_bond_in_PBE0-D3(BJ)": {"ligand": "Me", "distances_Å": {"Lu–C": 2.293}, "bond_order": 0.81, "relaxed_force_constant_N_per_m": 149, "ligand's_intrinsic_charge_e": -0.47, "ligand's_Bader_charge_e": -0.65, "electronic_energy_to_part_the_unrelaxed_fragments_kJ_per_mol": 317, "their_relaxation_afterwards_kJ_per_mol": {"the rest": -2, "the ligand": -44}}, "ceilings_on_the_rate": {"method": "A rough ceiling, as no path was searched: the equilibrium constant, times the rate at which the two products would rejoin if every collision of hard spheres 5 Å across did so, and at most kT/h. A barrier to rejoining, a change of spin or the need to line up makes the real rate lower, perhaps by powers of ten. It's the forward rate alone, in the high-pressure limit, so a small molecule at a reactor's pressure can be far slower, and a surface far faster. The rates aren't checked against measurements, and an error of 10 kJ/mol changes one 8-fold at 300 °C. The methods share their entropies, whose error can be tenfold too, and isn't in the spread.", "200 °C": {"log10_of_the_rate_per_s": {"ωB97M-V": -13.6, "PBE0-D3(BJ)": -11.7, "r²SCAN-D4": -10.9, "ωB97M(2)": -12.3, "CCSD(T)": -12.9}, "spread_across_methods_in_powers_of_ten": 2.7, "in_ωB97M-V": {"set_by": "the products' parting", "ΔH_kJ_per_mol": 281, "log10_of_the_prefactor_of_exp(−ΔH/RT)_per_s": 17.4}}, "300 °C": {"log10_of_the_rate_per_s": {"ωB97M-V": -8.1, "PBE0-D3(BJ)": -6.6, "r²SCAN-D4": -5.9, "ωB97M(2)": -7.1, "CCSD(T)": -7.5}, "spread_across_methods_in_powers_of_ten": 2.2, "in_ωB97M-V": {"set_by": "the products' parting", "ΔH_kJ_per_mol": 280, "log10_of_the_prefactor_of_exp(−ΔH/RT)_per_s": 17.4}}, "400 °C": {"log10_of_the_rate_per_s": {"ωB97M-V": -4.3, "PBE0-D3(BJ)": -3.0, "r²SCAN-D4": -2.4, "ωB97M(2)": -3.4, "CCSD(T)": -3.8}, "spread_across_methods_in_powers_of_ten": 1.9, "in_ωB97M-V": {"set_by": "the products' parting", "ΔH_kJ_per_mol": 279, "log10_of_the_prefactor_of_exp(−ΔH/RT)_per_s": 17.3}}}, "species": [{"species": "LuMe3", "name": "trimethyllutetium", "formula": "C3H9Lu", "spin": "singlet", "starts_relaxed": {"by the learned potential": 16, "by DFT, until clearly higher": 1}, "in_PBE0-D3(BJ)": {"bonds_to_the_centre": [{"ligand": "Me", "count": 3, "distances_Å": {"Lu–C": 2.293}, "bond_order": 0.81, "relaxed_force_constant_N_per_m": 149, "ligand's_intrinsic_charge_e": -0.47}], "angles_degrees": {"C–Lu–C": [109]}, "centre's_charge_e": {"intrinsic": 1.41, "Bader": 1.95}, "dipole_moment_D": 3.94, "highest_filled_level_eV": -6.43, "orbital_gap_eV": 4.64, "zero_point_energy_kJ_per_mol": 260.8, "entropy_at_298_K_J_per_mol_K": 406, "strongest_harmonic_infrared_bands_[cm⁻¹,km/mol]": [[427, 150], [492, 120], [1150, 45], [3066, 57], [3075, 73]], "atoms_Å": "Lu 0.000 0.000 0.000; C 2.014 0.171 -1.083; H 2.722 0.693 -0.424; H 1.971 0.757 -2.009; H 2.484 -0.789 -1.331; C 0.305 -1.072 2.003; H 1.074 -0.532 2.572; H -0.586 -1.097 2.643; H 0.664 -2.105 1.912; C -0.841 2.098 0.380; H -0.092 2.668 0.947; H -1.757 2.113 0.984; H -1.043 2.683 -0.527"}}, {"species": "LuMe2", "name": "dimethyllutetium", "formula": "C2H6Lu", "spin": "doublet", "⟨S²⟩_in_ωB97M-V": 0.752, "starts_relaxed": {"by the learned potential": 16, "by DFT, until clearly higher": 1}, "in_PBE0-D3(BJ)": {"bonds_to_the_centre": [{"ligand": "Me", "count": 2, "distances_Å": {"Lu–C": 2.269}, "bond_order": 0.84, "relaxed_force_constant_N_per_m": 158, "ligand's_intrinsic_charge_e": -0.46}], "angles_degrees": {"C–Lu–C": [112]}, "centre's_charge_e": {"intrinsic": 0.93, "Bader": 1.3}, "centre's_intrinsic_spin_population": 0.91, "dipole_moment_D": 1.66, "highest_filled_level_eV": -4.36, "orbital_gap_eV": 2.39, "zero_point_energy_kJ_per_mol": 172.0, "entropy_at_298_K_J_per_mol_K": 352, "strongest_harmonic_infrared_bands_[cm⁻¹,km/mol]": [[436, 50], [1141, 61], [1420, 26], [2982, 24], [3082, 21]], "atoms_Å": "Lu 0.000 0.000 0.000; C -1.348 1.557 0.952; H -1.311 2.532 0.452; H -1.080 1.727 2.005; H -2.399 1.234 0.945; C 1.167 0.845 -1.752; H 0.906 0.331 -2.688; H 1.003 1.916 -1.921; H 2.248 0.706 -1.611"}}, {"species": "Me", "name": "methyl radical", "formula": "CH3", "smiles": "[CH3]", "spin": "doublet", "⟨S²⟩_in_ωB97M-V": 0.753}], "run_times": ["search over shapes, conformers and spins, with the learned potential OrbMol-v2, 3 runs (4 to 13 atoms): 14 to 45 s each on 4 vCPUs (AMD EPYC).", "PBE0-D3(BJ) relaxations and vibrations, in the DFT code (13 atoms): 138 s on 8 vCPUs (AMD EPYC).", "single points in four functionals, with PBE0's charges and bond orders, in the DFT code (13 atoms): 85 s on 8 vCPUs (AMD EPYC).", "PBE0-D3(BJ) relaxations and vibrations, in the DFT code, 2 runs (4 to 9 atoms): 14 to 387 s each on 4 vCPUs (AMD EPYC, Intel Xeon).", "single points in four functionals, with PBE0's charges and bond orders, in the DFT code, 2 runs (4 to 9 atoms): 15 to 188 s each on 4 vCPUs (AMD EPYC).", "PBE0 single points without and with spin–orbit coupling, in the DFT code, 3 runs (4 to 13 atoms): 3 to 129 s each on 4 vCPUs (AMD EPYC).", "CCSD(T) in a triple-zeta basis, and MP2 in a quadruple-zeta one, in the DFT code, 2 runs (9 to 13 atoms): 85 to 208 s each on 16 vCPUs (AMD EPYC, Intel Xeon).", "CCSD(T) in a triple-zeta basis, and MP2 in a quadruple-zeta one, in the DFT code (4 atoms): 4 s on 4 vCPUs (AMD EPYC).", "PBE0-D3(BJ) single points of the two unrelaxed fragments, in the DFT code (9 atoms): 11 s on 4 vCPUs (AMD EPYC)."]}